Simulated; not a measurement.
{"formula": "CaNbRu", "space_group": "P4/nmm", "property": "plasma frequency and Fermi velocity", "method": {"name": "r²SCAN", "program": "The DFT code and BoltzTraP2 26.3.1", "known_error": "In our tests on 28 metals, its plasma frequencies missed the measured ones by 13% in the median and were mostly too high, most of all in the magnets Fe and FeSn, at 1.7 and 2.6 times the measured."}, "notes": ["BoltzTraP2 interpolated the bands from 6237 irreducible k-points. The sums over the Fermi surface are at 300 K, without spin–orbit coupling. The plasma frequency is Drude's, unscreened. All electrons are taken to have one mean free path λ, which isn't calculated. Correlations that make electrons heavier are left out.", "These are the figures of the magnetic order that is given, and can change much with that order."], "caution": "The crystal's structure or ground state is in some doubt; see the notes after the results.", "structure": {"origin_choice": 2, "cell": {"a": 4.419, "c": 7.109}, "sites": [["Ca", "2c", 0.25, 0.25, 0.354], ["Nb", "2a", 0.75, 0.25, 0], ["Ru", "2c", 0.25, 0.25, 0.822]], "relaxed_in": "r²SCAN", "starting_structure": "a calculated one from the Alexandria database"}, "values": {"plasma_frequency_eV": 3.13, "rms_fermi_velocity_1e5_m_per_s": 3.31, "resistivity_times_mean_free_path_1e-16_ohm_m2": 18.2, "lowest_plasma_frequency_eV": 1.84, "highest_plasma_frequency_eV": 3.61, "resistivity_times_mean_free_path_along_best_axis_1e-16_ohm_m2": 14.0, "resistivity_times_mean_free_path_along_worst_axis_1e-16_ohm_m2": 44.3, "spin_polarisation_of_current_percent": 28}, "ground_state": {"method": "r²SCAN", "program": "dft", "energy_above_hull_meV_per_atom": 104, "magnetic_order": "ferromagnetic"}, "notes_on_the_results": {"notes": ["The plasma frequency is 3.61 eV in the ab plane and 1.84 along c, with a root mean square of 3.13.", "The resistivity times λ is 14.0 × 10⁻¹⁶ Ω m² in the ab plane and 44.3 along c, with a harmonic mean of 18.2.", "The mean plasma frequency is 2.51 eV for the majority spin and 1.88 eV for the minority spin, which add in squares. In these sums the two spins have 0.36 and 0.43 states per eV and atom, with root-mean-square velocities of 3.91 and 2.69 × 10⁵ m/s. With one relaxation time, the current's spin polarisation is 28%, in favour of the majority spin.", "The remaining notes are on the crystal's structure and ground state.", "DFT often gives a metal weak moments that the real one lacks, so this one's may not be real."]}, "run_times": {"this_property": ["r²SCAN single point with band energies, 19 runs (6 atoms, 640 k-points, spin-polarised): from 10 s (bands at 147 k-points) to 80 s (bands at 891 k-points) on 16 vCPUs, summing to 8.9 min.", "BoltzTraP2, band interpolation and Boltzmann transport, 5 runs (6 atoms, 10 bands): from 5 s (65 irreducible k-points) to 45 s (2,280 irreducible k-points) on 4 vCPUs (Intel Xeon), summing to 70 s.", "BoltzTraP2, band interpolation and Boltzmann transport (6 atoms, 10 bands, 6,237 irreducible k-points): 3.5 min on 32 vCPUs (AMD EPYC).", "Together these used 4.3 vCPU-hours."]}}